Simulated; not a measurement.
{"formula": "LaNi2Rh", "space_group": "R-3m", "property": "magnetic ground state among collinear orders", "method": {"name": "r²SCAN", "program": "dft", "known_error": "On metals of V to Ni other than oxides and halides in our tests, it told rightly whether a magnet has a net moment or is an antiferromagnet in 82 of 96, made strong magnets' net moments 14% too large on average, and gave moments to 13 of 22 that have no magnetic order. Its competing phases and elements may have used any of our builds. Put on one zero, their energies agreed within 0.13 meV per atom in nine of ten, but about one magnetic run in fifty ended in another state."}, "notes": ["The moments are spins alone, and a site's is that within a sphere whose radius is about 0.4 of its atom's shortest bond.", "A label such as La2 counts that element's sites, in the structure's order.", "Moments that are too large can reverse the polarisation's sign, as they do in iron.", "In our tests r²SCAN made most magnetic metals' net moments too large, a few by over half. A weak moment can be several times too large, and even a large one may not be real."], "caution": "Some of these results are doubtful; see the notes after them.", "values": {"magnetic_order": "ferromagnetic", "kind_of_order_is_decided_in_this_method": false, "net_moment_μB_per_formula_unit": 0.96, "magnetisation_T": 0.17, "site_moments_μB": {"La2": -0.07, "Ni": 0.41, "Rh1": 0.08, "Rh2": 0.51}, "spin_polarisation_at_fermi_level_percent": -47, "list_of_orders": [{"order": "parallel spins", "energy_meV_per_magnetic_atom": 0}, {"order": "spins opposed in none of the Ni–Ni pairs at 2.53 Å, none of the Rh2–Rh2 pairs at 2.92 Å, none of the Ni–Ni pairs at 4.23 Å and all at 4.71 Å", "energy_meV_per_magnetic_atom": 0.7}, {"order": "spins opposed in none of the Ni–Ni pairs at 2.53 Å, all at 4.23 Å and none at 4.71 Å (0.3 μB on Ni and no moment on Rh)", "energy_meV_per_magnetic_atom": 14.8}]}, "structure": {"cell": {"a": 5.063, "c": 26.13}, "sites": [["La", "3a", 0, 0, 0], ["La", "6c", 0, 0, 0.1379], ["Ni", "18h", 0.1668, 0.8332, 0.2523], ["Rh", "3b", 0, 0, 0.5], ["Rh", "6c", 0, 0, 0.3315]], "relaxed_in": "r²SCAN", "starting_structure": "a calculated one from the Open Quantum Materials Database"}, "ground_state": {"method": "r²SCAN", "program": "dft", "energy_above_hull_meV_per_atom": 81}, "notes_on_the_results": {"notes": ["By their coarse meshes of k-points, the list's energies can be several meV off.", "The polarisation is averaged over about 0.1 eV, and is negative since it favours the minority spin.", "The magnetic order is undecided, since the lowest states are too close to rank with confidence. One of them has opposed spins and no net moment, and the values are for another.", "This is the lowest state found from 34 collinear starts. The list's distances and energies, per magnetic atom, are from rougher runs with fewer k-points, on the structure relaxed from parallel spins. With the full k-points, and relaxed only where that promised a gain, the best other state lies 1.0 meV per magnetic atom higher. The list leaves out further states, from +16.8 up. The atoms that count as magnetic here are all of the Ni and 2/3 of the Rh.", "The ground state leaves out spin–orbit coupling, which is strong on Rh, and can change or remove the moments, and with them the order and any gap."]}}